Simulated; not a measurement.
{"formula": "La2Mg4IrAu", "space_group": "Amm2", "property": "orbital make-up of the electronic states", "method": {"name": "r²SCAN, with Löwdin's projections of the states", "program": "our DFT code", "known_error": "In our tests on 61 crystals, our DFT code and VASP agreed within 0.05 eV on a centre and 1 point on a share nine times in ten, but another choice of orbitals often changes a share by 10 to 60% of itself, and typically moves a centre by 0.1 eV, or by 0.3 for an early metal's d and 0.7 for a metal's p."}, "notes": ["Our DFT code projects the states on free atoms' orbitals, made orthogonal by Löwdin's method, and our own script averages over energy, so counts and shares are approximate.", "A shell's centre is the mean energy of the middle 80% of its filled states, over all its element's atoms, and its marks are the means around their 10% and 90% points. Its count includes its share of the bonds, so a formally empty shell has one too.", "Energies are from the Fermi level, and states are counted down to −12 eV, or −17 for La 5d. A shell may have gaps between its marks, so its centre is a mean and needn't be a level. Weight in a distant band can pull a mark far out, and the centre too.", "Densities of states are of both spins, and are converged to about 5%, except beside narrow peaks and in dips. Those at the Fermi level are averaged over about 0.1 eV, so beside a steep edge they take in its tail.", "The d shell of La is wide enough to take in part of the neighbours' states, so its weight in the filled states and at the Fermi level can be too high.", "The f shell of La is empty in the free atom, so its count is mixed in from other states, and its weight in the filled states and at the Fermi level depends much on the projection.", "These states are calculated without spin–orbit coupling, which would split Au 5d and Ir 5d."], "caution": "Some of these results are doubtful; see the notes after them.", "values": {"filled_shells": {"La 5d": {"electrons_per_atom": 2.7, "centre_eV": -1.92, "lower_mark_eV": -4.7, "upper_mark_eV": -0.3}, "La 4f": {"electrons_per_atom": 0.2, "centre_eV": -1.43, "lower_mark_eV": -4.2, "upper_mark_eV": -0.2}, "Ir 5d": {"electrons_per_atom": 8.5, "centre_eV": -2.29, "lower_mark_eV": -3.1, "upper_mark_eV": -1.3}, "Au 5d": {"electrons_per_atom": 9.6, "centre_eV": -5.33, "lower_mark_eV": -5.6, "upper_mark_eV": -4.8}}, "states_at_the_fermi_level_per_eV_per_atom": 0.52, "mean_states_per_eV_per_atom_in_ranges_from_the_fermi_level": {"−1.5 to 0 eV": 0.51, "−0.3 to 0 eV": 0.59, "0 to 0.3 eV": 0.5, "0 to 1.5 eV": 0.64}, "shares_at_the_fermi_level_percent": {"La 5d": 46, "Ir 5d": 8, "La 4f": 5, "Au 5d": 1, "the rest": 40}, "states_at_the_fermi_level_per_eV_per_atom_of_its_element": {"La 5d": 0.96, "La 4f": 0.11, "Ir 5d": 0.32, "Au 5d": 0.041}}, "structure": {"cell": {"a": 8.351, "b": 4.359, "c": 10.451}, "sites": [["La", "2a", 0, 0, 0], ["La", "2b", 0.5, 0, 0.1192], ["Mg", "4c", 0.188, 0, 0.7158], ["Mg", "4c", 0.2963, 0, 0.4039], ["Ir", "2a", 0, 0, 0.2801], ["Au", "2b", 0.5, 0, 0.8314]], "relaxed_in": "r²SCAN", "starting_structure": "a calculated one from the Open Quantum Materials Database"}, "ground_state": {"method": "r²SCAN", "program": "our DFT code", "energy_above_hull_meV_per_atom": 1, "magnetic_order": "none"}, "notes_on_the_results": {"notes": ["Within 1.5 eV of the Fermi level the density of states, per eV and atom and averaged over about 0.1 eV, is highest (1.06) at the upper end of that range. Within 1.5 eV of the Fermi level it is lowest (0.26) at the lower end of that range.", "The rest of the states lies in shells that aren't named, such as most elements' outer s, or in no orbital, as between the atoms. At the Fermi level it is so large that the named shells are a poor description. Most metals' empty p shells aren't projected on, so their neighbours' counts and shares take in part of that weight."]}, "run_times": {"this_property": ["Our DFT code, r²SCAN single point with density of states (8 atoms, 405 k-points, 2,048-point k-mesh for the density of states): 47 s on 16 vCPUs (AMD EPYC)."]}}